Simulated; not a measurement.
{"material": "amorphous Si₁O₁.₇₁N₀.₁₉ on monolayer MoS₂", "family": "amorphous insulators on monolayer channels", "design": {"channel": "MoS2", "host": "Si", "guest": null, "share": 0.4, "nitrogen": 0.1}, "what": "one periodic stack of amorphous Si₁O₁.₇₁N₀.₁₉ and monolayer MoS₂, with two interfaces", "formula": "Mo12H8N8O80S24Si44", "method": "A stack is periodic, with one perfect trigonal prismatic sheet of 12 formula units between the two faces of a film of the insulator. The film was melted and quenched alone by the learned potential PET-MAD, with every mass set to 25 u, and four hydrogens on each face, which extra anions balance (two H₂O in an oxide). Restraints kept it within 21 Å, the anions apart, and each hydrogen on an anion near its face. That potential, with D3's dispersion, laid the sheet on the film and set the stack's height. Then r²SCAN+rVV10 relaxed its atoms for up to about eight steps at Γ, and r²SCAN at one other k-point lined up the sheet and the film's middle by the potentials at their atoms. The insulator's edges are medians over 6 cells of the glass alone, which PET-MAD quenched and r²SCAN relaxed. They are from PBE0 with 1/ε∞ of exact exchange, in one snapshot of PET-MAD's zero-point and 300 K vibrations. The sheet is cut from the 2H crystal, as r²SCAN+rVV10 relaxes that. Its edges are the free sheet's in HSE06, each moved as spin–orbit coupling moves r²SCAN's. The code is our DFT code, but for the crystal, the spin–orbit shifts and the glass's ε∞, which are VASP's.", "check_against_measurements": {"summary": "This method failed its check, against 20 barriers for holes by photoemission on MoS₂ and WS₂ of one or more layers. A change of insulator was 1.31 eV off (root mean square), where 0.5 was allowed and predicting no change gives 1.28. The values were 1.0 eV off, and the worst, one each of TiO₂ and ZnO, 2.5 eV. Three changes of channel on silica were 0.95 eV off, against 0.57. Six conduction edges by internal photoemission were from 0.4 eV too low to 1.4 eV too high. These figures are from before hydrogen was tethered to the anions in the melt. The channel's gap, which the barrier for electrons subtracts, is unchecked, as are the density, the permittivity and the bonds.", "properties": {}}, "caveats": ["The barriers rest on the dipoles of the film's faces, which the potential and the assumed amount of hydrogen set, and the standard errors leave that out. The potential feels no long-range field, and nothing keeps a film unpolarised. So a stack's barriers are for the film's middle, between faces whose own can differ by 2 eV. An insulator that is grown on a sheet may meet it quite differently, and its screening of the sheet's gap isn't included.", "A stack has a gap if r²SCAN gives it over 0.3 eV at its one k-point. The others are averaged in, and the mean is unsound if they are the majority.", "By our own rule, a cell is partly crystallised if its cations' strongest Bragg peak is over half a perfect crystal's. Glassy ones have 0.15 to 0.4 of it, and some lie between.", "The hybrid's gaps of these glasses can miss those of real films by about 2 eV either way. Silica's is 9.9 eV against a measured 8.9 (Afanas'ev and Stesmans, 2000).", "The quick quench leaves defects in some films, such as molecules of water, or silicon with under four anions."], "against_photoemission": "This very pair wasn't compared. In the check's SiO₂ on monolayer MoS₂, the insulator's conduction edge over the channel's valence edge is 1.41 eV above one group's measured value. In the check's SiO₂ on multilayer MoS₂, the insulator's conduction edge over the channel's valence edge is 0.97 eV above one group's measured value. Nitrogen moves the valence edge, and this design may miss by another amount.", "this_stack": {"electron_barrier_ev": 4.318, "hole_barrier_ev": 2.14, "r2scan_gap_at_one_k_point_ev": 1.414}, "mean_of_all_stacks": {"electron_barrier_ev": 3.28, "hole_barrier_ev": 3.178, "percent_with_a_gap": 87.5}, "partly_crystallised": false, "strongest_bragg_peak_of_the_cations": 0.313, "closest_pair_across_without_hydrogen": {"atoms": "S–O", "angstrom": 1.55}, "hydrogens_on_no_anion": 0, "oxygens_with_two_or_more_hydrogens": 0, "silicons_with_under_four_anions": 3, "quench_ps": 14.1, "structure_from_learned_potential": {"lattice_angstrom": [[11.0, 0.0, 0.0], [-5.5, 9.526, 0.0], [0.0, 0.0, 28.335]], "sites_fractional": [["Mo", 0.1554, 0.6661, 0.0651], ["S", 0.8213, 0.3295, 0.0111], ["S", 0.8209, 0.3341, 0.1207], ["Mo", 0.3217, 0.9984, 0.0663], ["S", 0.9885, 0.6659, 0.0095], ["S", 0.9848, 0.6647, 0.1175], ["Mo", 0.1537, 0.1645, 0.0676], ["S", 0.8202, 0.8332, 0.011], ["S", 0.8224, 0.8327, 0.1206], ["Mo", 0.3214, 0.4984, 0.0672], ["S", 0.9888, 0.1659, 0.0121], ["S", 0.9895, 0.1678, 0.1227], ["Mo", 0.4879, 0.834, 0.0672], ["S", 0.1557, 0.4972, 0.0117], ["S", 0.1546, 0.5004, 0.1213], ["Mo", 0.4873, 0.3315, 0.0657], ["S", 0.1565, 0.0011, 0.0114], ["S", 0.1537, 0.9962, 0.1213], ["Mo", 0.6544, 0.6659, 0.0661], ["S", 0.3185, 0.33, 0.0124], ["S", 0.3223, 0.332, 0.1218], ["Mo", 0.821, 0.0002, 0.0665], ["S", 0.4875, 0.6677, 0.0128], ["S", 0.4888, 0.6664, 0.1217], ["Mo", 0.6535, 0.1651, 0.0665], ["S", 0.3238, 0.8337, 0.0113], ["S", 0.3193, 0.8315, 0.1211], ["Mo", 0.8198, 0.4977, 0.0642], ["S", 0.4876, 0.1646, 0.0113], ["S", 0.4871, 0.1661, 0.1206], ["Mo", 0.9882, 0.8329, 0.0648], ["S", 0.6524, 0.4993, 0.0104], ["S", 0.6552, 0.4988, 0.1201], ["Mo", 0.9879, 0.3311, 0.0671], ["S", 0.6535, 0.9992, 0.0119], ["S", 0.6547, 0.001, 0.1218], ["Si", 0.5111, 0.0276, 0.4307], ["O", 0.5076, 0.3345, 0.7809], ["O", 0.5967, 0.2827, 0.5333], ["Si", 0.7484, 0.5324, 0.3886], ["O", 0.1147, 0.0589, 0.7334], ["Si", 0.1439, 0.4499, 0.7446], ["O", 0.1811, 0.3659, 0.4366], ["O", 0.8392, 0.6891, 0.3689], ["O", 0.4, 0.1107, 0.835], ["O", 0.246, 0.7704, 0.7025], ["Si", 0.4904, 0.3461, 0.6642], ["O", 0.944, 0.3332, 0.4764], ["O", 0.8794, 0.0799, 0.583], ["Si", 0.1612, 0.0304, 0.2861], ["Si", 0.8533, 0.7086, 0.7395], ["O", 0.2449, 0.8881, 0.8844], ["O", 0.3171, 0.0988, 0.3118], ["O", 0.1592, 0.6587, 0.2834], ["O", 0.7177, 0.289, 0.7681], ["Si", 0.4192, 0.4541, 0.872], ["N", 0.7605, 0.7093, 0.692], ["Si", 0.6553, 0.3908, 0.7535], ["O", 0.6476, 0.8511, 0.5461], ["Si", 0.4431, 0.2326, 0.5594], ["O", 0.1561, 0.9047, 0.2527], ["Si", 0.9938, 0.8925, 0.4804], ["Si", 0.1395, 0.4198, 0.6365], ["Si", 0.5488, 0.698, 0.5212], ["Si", 0.0273, 0.9915, 0.7821], ["O", 0.3895, 0.4937, 0.9239], ["Si", 0.6831, 0.4086, 0.5719], ["Si", 0.3128, 0.4186, 0.5567], ["O", 0.4625, 0.5931, 0.8391], ["O", 0.9853, 0.0991, 0.8051], ["Si", 0.6394, 0.119, 0.7511], ["O", 0.2596, 0.6144, 0.3541], ["Si", 0.0971, 0.2713, 0.2447], ["Si", 0.1299, 0.5065, 0.3155], ["O", 0.6773, 0.0957, 0.4465], ["N", 0.7076, 0.4925, 0.4425], ["O", 0.3541, 0.8849, 0.3312], ["N", 0.4694, 0.0176, 0.2097], ["O", 0.2761, 0.4596, 0.7734], ["Si", 0.8389, 0.2222, 0.4349], ["N", 0.1162, 0.5304, 0.6039], ["Si", 0.2544, 0.7391, 0.7585], ["O", 0.8362, 0.9968, 0.6714], ["O", 0.8218, 0.3148, 0.3944], ["O", 0.1564, 0.9683, 0.4954], ["Si", 0.3525, 0.0198, 0.3533], ["Si", 0.7911, 0.1105, 0.2893], ["O", 0.6528, 0.6763, 0.4869], ["Si", 0.0799, 0.7301, 0.2588], ["Si", 0.1836, 0.0848, 0.6807], ["Si", 0.3818, 0.7748, 0.3616], ["Si", 0.2562, 0.9581, 0.8331], ["O", 0.4622, 0.5663, 0.5569], ["O", 0.3427, 0.2128, 0.6804], ["O", 0.9859, 0.9332, 0.4263], ["O", 0.2809, 0.8205, 0.5091], ["O", 0.9176, 0.7247, 0.4851], ["O", 0.7408, 0.2209, 0.3044], ["O", 0.9111, 0.9444, 0.5148], ["O", 0.2261, 0.9744, 0.392], ["O", 0.5445, 0.6321, 0.7504], ["Si", 0.9493, 0.117, 0.6354], ["O", 0.1505, 0.1589, 0.2628], ["Si", 0.4192, 0.605, 0.7855], ["O", 0.1713, 0.5896, 0.4618], ["O", 0.0911, 0.1079, 0.6415], ["Si", 0.6737, 0.8735, 0.3137], ["N", 0.2988, 0.2991, 0.8466], ["Si", 0.3175, 0.7369, 0.4689], ["O", 0.9268, 0.1833, 0.2568], ["O", 0.5305, 0.7889, 0.3431], ["Si", 0.1185, 0.4262, 0.4757], ["Si", 0.0917, 0.2669, 0.3927], ["Si", 0.117, 0.7857, 0.6811], ["O", 0.3521, 0.0631, 0.5582], ["O", 0.8166, 0.8276, 0.6027], ["N", 0.5347, 0.3331, 0.6082], ["O", 0.4301, 0.7015, 0.4907], ["O", 0.5869, 0.7607, 0.6608], ["O", 0.1236, 0.2955, 0.1894], ["O", 0.8879, 0.8387, 0.775], ["O", 0.1845, 0.9451, 0.6647], ["O", 0.7435, 0.7775, 0.3024], ["N", 0.405, 0.8421, 0.4201], ["O", 0.4794, 0.4858, 0.6727], ["O", 0.5343, 0.3968, 0.8703], ["Si", 0.7509, 0.6041, 0.4871], ["Si", 0.0953, 0.0022, 0.3834], ["O", 0.1244, 0.5781, 0.7655], ["O", 0.9344, 0.1612, 0.4144], ["O", 0.0157, 0.6914, 0.6374], ["O", 0.0885, 0.3581, 0.3503], ["O", 0.2515, 0.3864, 0.6103], ["Si", 0.8131, 0.354, 0.3402], ["O", 0.8244, 0.4402, 0.6012], ["O", 0.9627, 0.4707, 0.3213], ["Si", 0.8131, 0.9253, 0.5592], ["O", 0.7564, 0.0824, 0.7716], ["O", 0.1613, 0.4262, 0.27], ["O", 0.3941, 0.736, 0.7752], ["O", 0.7684, 0.5543, 0.7644], ["N", 0.0293, 0.9374, 0.3283], ["O", 0.5004, 0.1038, 0.3824], ["Si", 0.4333, 0.2719, 0.8316], ["O", 0.1584, 0.1695, 0.3802], ["O", 0.345, 0.2946, 0.5404], ["O", 0.7949, 0.0238, 0.3366], ["O", 0.0564, 0.6709, 0.2046], ["O", 0.7123, 0.4247, 0.3456], ["Si", 0.3026, 0.9765, 0.5083], ["O", 0.7354, 0.5497, 0.542], ["O", 0.9264, 0.6932, 0.2808], ["O", 0.9096, 0.2667, 0.8415], ["O", 0.0086, 0.7409, 0.7248], ["Si", 0.985, 0.5495, 0.612], ["O", 0.4305, 0.063, 0.4718], ["O", 0.9893, 0.2745, 0.6468], ["Si", 0.9114, 0.1897, 0.793], ["O", 0.0032, 0.3029, 0.7524], ["O", 0.6192, 0.3658, 0.6978], ["O", 0.1925, 0.4185, 0.5241], ["Si", 0.8851, 0.7757, 0.3187], ["O", 0.6629, 0.9599, 0.2667], ["O", 0.1251, 0.9804, 0.8222], ["O", 0.1926, 0.4755, 0.6902], ["Si", 0.5792, 0.6365, 0.6951], ["Si", 0.7595, 0.833, 0.6551], ["O", 0.254, 0.8587, 0.7908], ["H", 0.3676, 0.9795, 0.2193], ["H", 0.5239, 0.115, 0.2241], ["H", 0.0775, 0.5961, 0.2023], ["H", 0.5041, 0.959, 0.2266], ["H", 0.2035, 0.266, 0.8326], ["H", 0.406, 0.5874, 0.9278], ["H", 0.1603, 0.8019, 0.8913], ["H", 0.8679, 0.325, 0.8386]]}, "structure_after_r2scan": {"lattice_angstrom": [[11.0, 0.0, 0.0], [-5.5, 9.526, 0.0], [0.0, 0.0, 28.335]], "sites_fractional": [["Mo", 0.2087, 0.7454, 0.0774], ["S", 0.8753, 0.4108, 0.0238], ["S", 0.8722, 0.4114, 0.1334], ["Mo", 0.3755, 0.0775, 0.0783], ["S", 0.0414, 0.7454, 0.022], ["S", 0.0432, 0.7511, 0.1313], ["Mo", 0.2139, 0.245, 0.079], ["S", 0.8726, 0.9126, 0.0234], ["S", 0.8762, 0.9093, 0.1343], ["Mo", 0.3744, 0.5774, 0.0792], ["S", 0.042, 0.2445, 0.026], ["S", 0.0474, 0.2449, 0.1316], ["Mo", 0.5412, 0.9114, 0.0794], ["S", 0.2081, 0.5765, 0.0235], ["S", 0.2096, 0.5823, 0.1343], ["Mo", 0.5429, 0.4124, 0.0786], ["S", 0.2113, 0.0802, 0.0224], ["S", 0.2093, 0.076, 0.1335], ["Mo", 0.7089, 0.7447, 0.079], ["S", 0.3763, 0.412, 0.0241], ["S", 0.3784, 0.4127, 0.1345], ["Mo", 0.8721, 0.0752, 0.0803], ["S", 0.5412, 0.7444, 0.0241], ["S", 0.5415, 0.7439, 0.1343], ["Mo", 0.7079, 0.2438, 0.079], ["S", 0.3769, 0.9118, 0.0232], ["S", 0.3727, 0.9099, 0.1333], ["Mo", 0.8753, 0.5791, 0.0781], ["S", 0.5426, 0.2451, 0.0234], ["S", 0.5411, 0.2446, 0.1336], ["Mo", 0.0424, 0.9141, 0.0769], ["S", 0.7083, 0.579, 0.0235], ["S", 0.7103, 0.5786, 0.1339], ["Mo", 0.0423, 0.4146, 0.0799], ["S", 0.7082, 0.0771, 0.0242], ["S", 0.7054, 0.0773, 0.1353], ["Si", 0.4937, 0.0051, 0.4242], ["O", 0.496, 0.3151, 0.7777], ["O", 0.5933, 0.2654, 0.53], ["Si", 0.7261, 0.513, 0.3885], ["O", 0.102, 0.0413, 0.7276], ["Si", 0.1389, 0.4293, 0.7397], ["O", 0.1657, 0.3553, 0.4277], ["O", 0.7962, 0.672, 0.3698], ["O", 0.3953, 0.0917, 0.832], ["O", 0.2407, 0.7523, 0.6995], ["Si", 0.4803, 0.3271, 0.6602], ["O", 0.9302, 0.308, 0.4712], ["O", 0.8649, 0.0594, 0.5798], ["Si", 0.1269, 0.9954, 0.2825], ["Si", 0.8456, 0.6904, 0.7361], ["O", 0.2304, 0.8703, 0.8806], ["O", 0.2854, 0.0645, 0.3055], ["O", 0.1368, 0.6321, 0.2773], ["O", 0.7068, 0.2712, 0.7652], ["Si", 0.4228, 0.439, 0.8702], ["N", 0.753, 0.6908, 0.6885], ["Si", 0.6444, 0.3725, 0.7504], ["O", 0.635, 0.8311, 0.5415], ["Si", 0.4385, 0.215, 0.5549], ["O", 0.1115, 0.8658, 0.2484], ["Si", 0.9828, 0.8708, 0.4785], ["Si", 0.1341, 0.3997, 0.6317], ["Si", 0.5382, 0.6782, 0.5163], ["Si", 0.02, 0.9746, 0.7771], ["O", 0.411, 0.4898, 0.9228], ["Si", 0.6767, 0.3895, 0.5696], ["Si", 0.3026, 0.3961, 0.5511], ["O", 0.4567, 0.5724, 0.8358], ["O", 0.98, 0.0825, 0.8013], ["Si", 0.6299, 0.1006, 0.749], ["O", 0.2294, 0.5858, 0.3494], ["Si", 0.0583, 0.2345, 0.2468], ["Si", 0.108, 0.4806, 0.309], ["O", 0.6608, 0.073, 0.439], ["N", 0.6957, 0.4653, 0.442], ["O", 0.3307, 0.8568, 0.3253], ["N", 0.4758, 0.0658, 0.2204], ["O", 0.2678, 0.4354, 0.7699], ["Si", 0.8239, 0.1997, 0.4296], ["N", 0.1091, 0.5082, 0.5984], ["Si", 0.2505, 0.7186, 0.7551], ["O", 0.8286, 0.9797, 0.6686], ["O", 0.8093, 0.2961, 0.3897], ["O", 0.146, 0.9444, 0.4925], ["Si", 0.3282, 0.9908, 0.3477], ["Si", 0.752, 0.0825, 0.2885], ["O", 0.6451, 0.6558, 0.4837], ["Si", 0.0392, 0.6916, 0.2581], ["Si", 0.1729, 0.0644, 0.6755], ["Si", 0.3548, 0.7459, 0.3569], ["Si", 0.2508, 0.9396, 0.8287], ["O", 0.4483, 0.5472, 0.5517], ["O", 0.3313, 0.1939, 0.6754], ["O", 0.973, 0.9168, 0.425], ["O", 0.2806, 0.8047, 0.5059], ["O", 0.9083, 0.703, 0.4814], ["O", 0.7081, 0.1982, 0.3017], ["O", 0.9013, 0.9223, 0.5132], ["O", 0.2037, 0.9458, 0.3867], ["O", 0.5368, 0.6038, 0.7471], ["Si", 0.94, 0.0974, 0.6315], ["O", 0.1185, 0.1273, 0.2574], ["Si", 0.412, 0.5801, 0.782], ["O", 0.1574, 0.5705, 0.46], ["O", 0.0799, 0.0837, 0.6354], ["Si", 0.641, 0.8443, 0.309], ["N", 0.296, 0.2812, 0.8478], ["Si", 0.3068, 0.716, 0.465], ["O", 0.8926, 0.1531, 0.2572], ["O", 0.4974, 0.7502, 0.3366], ["Si", 0.1047, 0.4052, 0.4707], ["Si", 0.078, 0.2472, 0.386], ["Si", 0.1103, 0.7661, 0.6789], ["O", 0.3475, 0.0454, 0.5536], ["O", 0.8019, 0.8072, 0.5999], ["N", 0.5265, 0.3127, 0.6045], ["O", 0.4238, 0.681, 0.4827], ["O", 0.5776, 0.7437, 0.6595], ["O", 0.061, 0.2412, 0.1859], ["O", 0.8795, 0.8217, 0.7712], ["O", 0.1751, 0.924, 0.6611], ["O", 0.7209, 0.7586, 0.2962], ["N", 0.3841, 0.8186, 0.4144], ["O", 0.4713, 0.4683, 0.6673], ["O", 0.5351, 0.3792, 0.8665], ["Si", 0.7418, 0.5824, 0.4854], ["Si", 0.0776, 0.9819, 0.381], ["O", 0.1197, 0.5575, 0.7611], ["O", 0.9202, 0.1417, 0.4068], ["O", 0.0077, 0.6657, 0.6365], ["O", 0.0765, 0.3267, 0.3392], ["O", 0.2417, 0.3615, 0.6046], ["Si", 0.7908, 0.3334, 0.3367], ["O", 0.8174, 0.4186, 0.5985], ["O", 0.9402, 0.4376, 0.3144], ["Si", 0.7995, 0.9045, 0.5563], ["O", 0.7495, 0.0682, 0.77], ["O", 0.1341, 0.3997, 0.2597], ["O", 0.389, 0.7121, 0.7708], ["O", 0.7595, 0.5359, 0.761], ["N", 0.0008, 0.9157, 0.3266], ["O", 0.4784, 0.0781, 0.3753], ["Si", 0.4277, 0.2529, 0.8292], ["O", 0.1476, 0.1499, 0.3769], ["O", 0.3414, 0.2766, 0.5346], ["O", 0.7528, 0.9938, 0.3352], ["O", 0.9762, 0.6013, 0.2092], ["O", 0.699, 0.4122, 0.3437], ["Si", 0.2952, 0.9579, 0.5043], ["O", 0.7292, 0.5326, 0.5406], ["O", 0.8987, 0.6605, 0.2875], ["O", 0.9138, 0.2576, 0.8367], ["O", 0.0029, 0.7242, 0.7228], ["Si", 0.9787, 0.5269, 0.6094], ["O", 0.4165, 0.0442, 0.4653], ["O", 0.9838, 0.2555, 0.6433], ["Si", 0.9079, 0.1745, 0.7887], ["O", 0.9964, 0.2824, 0.7464], ["O", 0.6074, 0.3472, 0.6948], ["O", 0.1809, 0.3898, 0.5173], ["Si", 0.8543, 0.7532, 0.3192], ["O", 0.6311, 0.9347, 0.263], ["O", 0.1233, 0.9648, 0.8152], ["O", 0.1895, 0.4566, 0.6854], ["Si", 0.5712, 0.6165, 0.6916], ["Si", 0.7496, 0.8156, 0.6529], ["O", 0.2537, 0.8387, 0.7881], ["H", 0.3725, 0.0295, 0.2268], ["H", 0.5309, 0.1531, 0.2405], ["H", 0.0045, 0.5312, 0.2091], ["H", 0.4973, 0.9917, 0.2327], ["H", 0.1997, 0.2496, 0.8346], ["H", 0.4211, 0.5817, 0.9248], ["H", 0.1407, 0.7935, 0.8891], ["H", 0.8688, 0.3132, 0.835]]}, "definitions": "The barrier for holes is the channel's valence edge less the insulator's, and that for electrons is the insulator's conduction edge less the channel's. By our own rule, the glass's valence edge passes over one filled level for every 20 anions, which in oxides usually puts it 0.2 to 0.7 eV under the highest, and with nitrogen can put it further. Its conduction edge passes over up to as many empty levels that are spread over fewer than ten atoms.", "run_times": ["r²SCAN and HSE06 on the channel in our DFT code, 2 runs (3 to 12 atoms): 8 to 30 s each on 16 vCPUs (AMD EPYC, Intel Xeon).", "melt, quench and vibrations of the glass with PET-MAD, 6 runs (119 atoms): 1,652 to 2,579 s each on 4 vCPUs (AMD EPYC).", "r²SCAN relaxation of the glass in our DFT code, 6 runs (119 atoms): 101 to 241 s each on 16 vCPUs (AMD EPYC, Intel Xeon).", "levels of the glass in our DFT code, once with HSE06 and twice with dielectric-dependent PBE0, 6 runs (119 atoms): 208 to 285 s each on 16 vCPUs (AMD EPYC).", "melt and quench of the film with PET-MAD, 16 runs (140 atoms): 854 to 2,602 s each on 4 vCPUs (AMD EPYC, Intel Xeon).", "relaxation of the sheet on the film with PET-MAD and D3, 16 runs (176 atoms): 262 to 558 s each on 4 vCPUs (Intel Xeon).", "r²SCAN+rVV10 relaxation of the stack in our DFT code, 16 runs (176 atoms): 67 to 221 s each on 16 vCPUs (AMD EPYC, Intel Xeon)."]}